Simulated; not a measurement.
{"formula": "KMgNpCl6", "space_group": "P-31c", "property": "magnetic ground state among collinear orders", "method": {"name": "r²SCAN+rVV10", "program": "dft", "known_error": "On compounds of Ce, Yb and the actinides in our tests, it told rightly whether a magnet has a net moment or is an antiferromagnet in 29 of 41, and gave moments to 30 of 43 that have no magnetic order."}, "notes": ["The moments are spins alone, and a site's is that within a sphere whose radius is about 0.4 of its atom's shortest bond.", "The values with spin–orbit coupling rest on a further run, with no atom moved and the spins started along c. All the others leave it out. A small change in an actinide's spin doesn't show that the coupling matters little.", "A partly filled 5f shell has several states in r²SCAN, and a calculation can end in one that is up to 0.1 eV per atom above the lowest, with another gap and another ranking of the magnetic orders.", "The moments on neptunium are the spins alone, without the orbital moment, which opposes the spin and is usually as large or larger. The real moments on neptunium, and their order, may be quite different, or they may vanish.", "r²SCAN puts the filled 5f levels of neptunium too high and the empty ones too low, so the real gap may be much wider than r²SCAN's, as it was by 1.5 to 2 eV in our tests of three dioxides.", "With spin–orbit coupling a gap in r²SCAN+rVV10 is usually too narrow, so it needn't be nearer the real one than the gap without."], "caution": "Some of these results are doubtful; see the notes after them.", "structure": {"cell": {"a": 6.902, "c": 12.786}, "sites": [["K", "2b", 0, 0, 0], ["Mg", "2c", "1/3", "2/3", 0.25], ["Np", "2d", "2/3", "1/3", 0.25], ["Cl", "12i", 0.0269, 0.3807, 0.1369]], "relaxed_in": "r²SCAN+rVV10", "starting_structure": "a calculated one from the Alexandria database"}, "values": {"magnetic_order": "ferromagnetic", "kind_of_order_is_decided_in_this_method": false, "net_moment_μB_per_formula_unit": 4.0, "magnetisation_T": 0.18, "site_moments_μB": {"Np": 3.69}, "with_spin_orbit": {"sizes_of_spin_moments_μB": {"Np": 3.56}, "net_spin_moment_μB_per_formula_unit": 3.88}, "without_it_on_the_same_k_points": {"sizes_of_spin_moments_μB": {"Np": 3.69}, "net_spin_moment_μB_per_formula_unit": 4.0}, "list_of_orders": [{"order": "spins opposed in 2/3 of the Np–Np pairs at 6.90 Å and half at 7.53 Å", "energy_meV_per_magnetic_atom": -0.1}, {"order": "spins opposed in 2/3 of the Np–Np pairs at 6.90 Å and 2/3 at 7.53 Å", "energy_meV_per_magnetic_atom": -0.1}, {"order": "spins opposed in 2/3 of the Np–Np pairs at 6.90 Å and 1/3 at 7.53 Å", "energy_meV_per_magnetic_atom": -0.1}, {"order": "parallel spins", "energy_meV_per_magnetic_atom": 0}]}, "ground_state": {"method": "r²SCAN+rVV10", "program": "dft", "energy_above_hull_meV_per_atom": 71}, "notes_on_the_results": {"notes": ["By their coarse meshes of k-points, the list's energies can be several meV off.", "The lowest orders that were compared lie within 1 meV per magnetic atom of each other, so in this method the crystal would order only below about 10 K, if at all, unless other pairs of spins couple more strongly.", "The magnetic order is undecided, since the lowest states are too close to rank with confidence. One of them has opposed spins and no net moment, and the values are for another.", "This is the lowest state found from six collinear starts. The list's distances and energies, per Np, are from rougher runs with fewer k-points, on the structure relaxed from parallel spins. The differences below zero are too small for those runs to tell, and the lowest had no final run. The list leaves out further states, from 0.0 up."]}}